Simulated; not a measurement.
{"formula": "Ca4OCl6", "space_group": "P6_3mc", "property": "piezoelectric response", "method": {"name": "r²SCAN, from the Berry phases and stresses of strained cells, the Born charges and the vibrations at Γ, at 0 K", "program": "dft", "known_error": "In our tests of r²SCAN on three crystals like wurtzite, d₃₃ was 2 to 20% from the measured one, and a soft crystal's coefficients, or those whose electrons' and atoms' parts largely cancel, can be much further off."}, "notes": ["The coefficients are the independent ones of one domain, in Voigt's notation, with x along a and y in the plane of a and b. e is for a held strain, and d for a free crystal. Both change sign in the inverted crystal.", "The remaining notes are on the crystal's structure and ground state.", "The gap of a halide in r²SCAN is typically 25 to 35% too narrow, by our tests."], "values": {"largest_longitudinal_e_C_per_m2": 0.14, "largest_longitudinal_d_pC_per_N": 2.5, "largest_shear_d_pC_per_N": 3.4, "size_of_hydrostatic_d_pC_per_N": 0.5, "largest_longitudinal_g_mV_m_per_N": 32.3, "largest_thickness_coupling_k2_percent": 0.3, "largest_shear_thickness_coupling_k2_percent": 0.3, "largest_clamped_film_e31f_C_per_m2": 0.1, "largest_harvesting_figure_GPa": 0.12, "e_C_per_m2": {"e15": 0.05, "e31": 0.03, "e33": -0.14}, "d_pC_per_N": {"d15": 3.2, "d31": 1.0, "d33": -2.5}, "elastic_constants_GPa": {"C11": 70.7, "C12": 35.5, "C13": 28.1, "C33": 78.0, "C44": 17.1}}, "structure": {"cell": {"a": 9.055, "c": 6.849}, "sites": [["Ca", "2b", "1/3", "2/3", 0], ["Ca", "6c", 0.1985, 0.8015, 0.4267], ["O", "2b", "1/3", "2/3", 0.3209], ["Cl", "6c", 0.1372, 0.8628, 0.0425], ["Cl", "6c", 0.4635, 0.5365, 0.7178]], "relaxed_in": "r²SCAN", "starting_structure": "a calculated one from the Materials Project"}, "ground_state": {"method": "r²SCAN", "program": "dft", "energy_above_hull_meV_per_atom": 0, "magnetic_order": "none"}, "notes_on_the_results": {"notes": ["The longitudinal e is largest in size along c, at −0.14 C/m². Of that, +0.04 comes from the electrons with the atoms held, and −0.18 from the atoms' shifts, to which the vibration at 184 cm⁻¹ (57% Cl and 41% Ca, by kinetic energy) gives −0.42.", "A plate's most nearly longitudinal thickness vibration has a coupling k² of up to 0.3%, with the plate's normal along c. Along it, the static permittivity with the cell held is 8.7, and the stiffness against stretching is 78 GPa. A shear thickness vibration's k² is up to 0.3%, with the normal along any direction 31° from c. Its motion is along (x, y, z) = (0.89, 0.00, −0.45) if the normal lies between x and z, with an e of 0.07 C/m² in size and a stiffness at zero field of 21.5 GPa. The static permittivity along that normal is 9.1.", "In a film that its substrate holds in the plane, the transverse coefficient e₃₁,f, which is the charge on its faces for a stretch in the plane, is up to 0.10 C/m² in size, with the film's normal along any direction 62° from c. With that normal, e₃₁,f is −0.10 C/m² for a stretch along (x, y, z) = (−0.47, 0.00, 0.88) if the normal lies between x and z, against 0.00 for one across that. Of the −0.10, +0.04 comes from the electrons with the atoms held, and −0.14 from the atoms' shifts, to which the vibration at 107 cm⁻¹ (70% Cl and 30% Ca, by kinetic energy) gives −0.21. The harvesting figure e₃₁,f²/ε is up to 0.12 GPa, with the normal along any direction 62° from c, where the film's relative permittivity is 9.9.", "In size, the largest longitudinal d is 2.5 pC/N, along c. The largest voltage coefficient g of a plate with electrodes on its faces, which is d over the free crystal's permittivity, both along its normal, is 32.3 mV m/N, along c. The largest shear coefficient of any cut is 3.4 pC/N in size, with the field along any direction 30° from c, and the shear in a plane that contains the field. The hydrostatic coefficient, which is the polarisation that an equal pressure on all sides gives, is 0.5 pC/N in size. For a field along the polar axis, in whichever sense gives the larger result, the least of the three principal strain coefficients is −1.0 pC/N."]}, "run_times": {"this_property": ["r²SCAN DFPT Γ-point phonons, permittivity and Born charges with their ground state (22 atoms, 36 k-points, further k-points of its own for the field's response): 64 s on 16 vCPUs (AMD EPYC).", "r²SCAN single point with Berry-phase polarisation, 5 runs (22 atoms, 36 k-points): 24 to 38 s each on 4 vCPUs (AMD EPYC), summing to 2.4 min.", "Together these used 27 vCPU-minutes."]}}